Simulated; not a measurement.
{"formula": "Na6O(PO4)I", "space_group": "F-43m", "property": "band gap", "method": {"name": "HSE06, without phonons or spin–orbit coupling, but for the values that name the coupling", "program": "dft", "known_error": "In our tests on crystals other than halides to which it gave 4 to 6 eV, HSE06 missed 14 measured band gaps by 0.4 eV on average, nearly always too narrow, and 28 edges of absorption by as much, either way."}, "notes": ["The change that spin–orbit coupling makes to the gap is from HSE06 made self-consistent with it."], "structure": {"cell": {"a": 9.464}, "sites": [["Na", "24f", 0.2353, 0, 0], ["P", "4c", 0.25, 0.25, 0.25], ["O", "4a", 0, 0, 0], ["O", "16e", 0.3449, 0.3449, 0.3449], ["I", "4d", 0.75, 0.75, 0.75]], "relaxed_in": "r²SCAN", "starting_structure": "a calculated one, made by putting other elements into a structure from the Materials Project or the Crystallography Open Database and relaxing it with the learned potential PET-OMat"}, "values": {"band_gap_eV": 4.06, "gap_type": "indirect", "valence_top_at": "W", "conduction_bottom_at": "Γ", "least_direct_gap_eV": 4.13, "least_direct_gap_at": "Γ", "band_gap_with_spin_orbit_eV": 4.04, "least_direct_gap_with_spin_orbit_eV": 4.11}, "ground_state": {"method": "r²SCAN", "program": "dft", "energy_above_hull_meV_per_atom": 9, "band_gap_eV": 3.13, "band_gap_with_spin_orbit_eV": 3.12, "magnetic_order": "none"}, "run_times": {"this_property": ["HSE06 single point with band energies, 2 runs (13 atoms): 12 s (16 k-points, bands at 1 k-point) and 25 s (3×3×3 k-mesh, bands at 3 k-points) on 16 vCPUs.", "HSE06+SOC single point with band energies (13 atoms, 16 k-points, bands at 1 k-point): 2.0 min on 16 vCPUs (Intel Xeon).", "Together these used 41 vCPU-minutes."]}}